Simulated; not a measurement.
{"formula": "Cu2HgSiSe4", "space_group": "Pmn2_1", "property": "point defect", "of": {"defect": "Cr on Cu's site"}, "method": {"name": "r²SCAN supercell at one k-point, searched from several starting structures in PBEsol, corrected for its size, and set against HSE06's band edges", "program": "VASP 6.6.1, with our DFT code for the band edges and the permittivity, and pydefect 0.10.1 for the correction", "known_error": "Twenty-nine levels of Ti to Cu, nearly all in tetrahedral semiconductors, were 0.2 eV from measured ones on average, but both in gaps of over 3.5 eV were 0.8 too high; formation energies were 0.5 eV off for Schottky and Frenkel pairs, nearly all in halides, and a like calculation of neutral oxygen vacancies was 0.8 eV off."}, "notes": ["Charges from +5 to −1 were calculated, in a supercell of 48 atoms whose images lie 9.5 Å apart. There, at one mean-value k-point, away from Γ, VASP relaxed 37 defect structures with PBEsol, and then, with r²SCAN, the best at each charge that the defect held. A relaxation stops, often at its first step in the second functional, once it is predicted to gain under 4 meV more in the first or 8 meV in the second, and that gain is counted. One that runs out of steps may have up to 50 meV left. The size correction (after Kumagai and Oba) uses a static permittivity of 11.8 to 17.4 by axis, from our DFT code's perturbation theory with r²SCAN. That functional gives this crystal a direct gap of only 0.30 eV, so the permittivity is a rough one, from a coarse k-mesh that avoids the points of high symmetry.", "Where Cr has a partly filled d or f shell, its levels are less sure, since r²SCAN misplaces such a shell.", "Only the nearest neighbours are listed, so longer bonds may be left out.", "The remaining notes are on the crystal's structure and ground state.", "The ground state's two gaps alone don't show whether spin–orbit coupling has inverted the bands.", "r²SCAN puts Cu's and Ag's filled d levels too high, so such a compound's gap is typically 0.6 to 1.1 eV too narrow, and can close."], "caution": "Some of these results are doubtful; see the notes after them.", "values": {"host_band_gap_eV": 1.05, "stable_charges": [1, 0], "transition_levels": [{"charges": "+1/0", "above_valence_band_eV": 0.8, "below_conduction_band_eV": 0.25}], "formation_energy_with_fermi_level_at_valence_band_top_eV": {"+1": 0.76, "0": 1.56}, "formation_energy_with_fermi_level_in_mid_gap_eV": 1.28, "growth_for_these_energies": {"favours_the_defect": "most", "chemical_potentials_from_elements_at_0_K_eV": {"Cr": -1.3, "Cu": -0.06}, "in_equilibrium_with": ["elemental Hg", "solid Cu₃SiSe₄ from OQMD", "solid SiSe₂ from the Materials Project", "solid HgCr₂Se₄ from the Materials Project"]}, "unpaired_electrons": {"+1": 4, "0": 5}, "capture_of_a_carrier": {"charge_before": 0, "captures": "hole", "zero_phonon_line_eV": 0.8, "relaxation_energy_eV": 0.11, "mean_phonon_energy_meV": null, "huang_rhys_factor": null, "classical_barrier_to_nonradiative_capture_eV": null, "emission_peak_if_radiative_eV": 0.68, "emission_width_at_300_K_eV": 0.18}}, "structure": {"cell": {"a": 8.035, "b": 6.81, "c": 6.589}, "sites": [["Cu", "4b", 0.2517, 0.1738, 0], ["Hg", "2a", 0, 0.6493, 0.002], ["Si", "2a", 0, 0.3214, 0.4939], ["Se", "2a", 0, 0.2886, 0.8426], ["Se", "2a", 0, 0.6492, 0.4066], ["Se", "4b", 0.2268, 0.1574, 0.3642]], "relaxed_in": "r²SCAN", "starting_structure": "a calculated one from the Materials Project"}, "ground_state": {"method": "r²SCAN", "program": "our DFT code", "energy_above_hull_meV_per_atom": 0, "magnetic_order": "none"}, "notes_on_the_results": {"notes": ["Aligned by the mean electrostatic potential, HSE06's valence-band top lies 0.58 eV below r²SCAN's, and its conduction-band bottom 0.16 eV above r²SCAN's, whose gap is 0.31 eV with the supercell's settings. These values leave out spin–orbit coupling, which narrows the ground state's gap by 0.02 eV. Unless it is said below, a deep level stays put while those edges move, so its depth changes by that edge's shift.", "At a charge of +1, with four unpaired electrons and 91% of the atoms' spin on one Cr, it has 4 Se at 2.50 to 2.54 Å, where Cu had 4 Se at 2.40 to 2.43 Å. At a charge of 0, with five unpaired electrons and 92% of the atoms' spin on one Cr, it has 4 Se at 2.51 to 2.55 Å, where Cu had 4 Se at 2.40 to 2.43 Å.", "At a charge of 0 the defect can capture a hole from the valence-band top, which frees 0.80 eV. The atoms then move, by 2.4 amu^½ Å in mass-weighted distance, and give 0.11 eV to phonons, so the emission peaks at 0.68 eV. Of that relaxation, 0.06 eV is the correction for the cell's size, mostly for the ions' polarisation beyond it. The motion and its forces are only those within the cell. They relax too little within the cell for the phonons' energy to be told from noise, but by a classical estimate the band is 0.18 eV wide at half its height at 300 K. As it came, that energy is 27 meV, for a Huang–Rhys factor of 4.2, which is only for information. The two states' parabolas cross 1.1 eV up, which is the classical barrier to capture without light. Any error in HSE06's gap passes into these energies. This isn't the light of a transition within Cr's own d or f shells, which wasn't calculated. With so little relaxation the barrier can't be told from noise either. In our tests in GaN, this method's emission peaks were 0.15 to 0.9 eV too low.", "These numbers aren't settled, and are only for information. With the Fermi level at the valence-band top, the formation energy came out at 1.13 eV at a charge of +2.", "With the Fermi level at the valence-band top, the formation energy is 2.25 eV at a charge of +3 and 5.11 eV at −1. By these runs those charges are never stable, and in a larger cell the defect may not keep them."]}, "run_times": {"this_property": ["Our DFT code, HSE06 single point with band energies (16 atoms, 54 k-points, bands at 1 k-point): 3.5 min on 16 vCPUs (AMD EPYC).", "Our DFT code, r²SCAN single point with band energies (16 atoms, 54 k-points, bands at 4 k-points): 27 s on 4 vCPUs (AMD EPYC).", "Our DFT code, r²SCAN DFPT permittivity and Born charges with their ground state (16 atoms, 36 k-points): 6.0 min on 16 vCPUs (AMD EPYC).", "Our DFT code, r²SCAN DFPT Γ-point phonons with their ground state (16 atoms, 36 k-points): 62 min on 16 vCPUs (AMD EPYC).", "pydefect, finite-size charge corrections, 39 runs: 2 to 6 s each on 4 vCPUs, summing to 93 s.", "Its runs, timed or not, include those on the perfect crystal, and any on an element, but not those behind its hull of competing phases."]}}